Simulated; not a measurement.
{"formula": "PdAgAu", "space_group": "C2", "property": "band gap", "method": {"name": "HSE06, without phonons or spin–orbit coupling", "program": "dft", "known_error": "In our tests HSE06 closed several narrow gaps, of up to 0.3 eV, and an optical one of 0.75 eV. A zero can also be false where the real crystal has a lower symmetry."}, "structure": {"cell": {"a": 4.947, "b": 8.574, "c": 4.95, "beta": 109.79}, "sites": [["Pd", "2a", 0, 0, 0], ["Pd", "2a", 0, 0.335, 0], ["Ag", "2b", 0, 0.1688, 0.5], ["Ag", "2b", 0, 0.5012, 0.5], ["Au", "2a", 0, 0.6681, 0], ["Au", "2b", 0, 0.8379, 0.5]], "relaxed_in": "r²SCAN", "starting_structure": "a guess, made by putting other elements into another crystal's structure, and relaxing or resizing it with learned potentials"}, "values": {"band_gap_eV": 0.0, "band_gap_with_spin_orbit_eV": null}, "ground_state": {"method": "r²SCAN", "program": "dft", "energy_above_hull_meV_per_atom": 0, "band_gap_eV": 0.0, "band_gap_with_spin_orbit_eV": 0.0, "magnetic_order": "none"}, "notes_on_the_results": {"notes": ["HSE06 with spin–orbit coupling wasn't run, since so plain a metal would have no gap with it either."]}, "run_times": {"this_property": ["HSE06 single point with band energies (6 atoms, 180 k-points, bands at 11 k-points): 25 s on 16 vCPUs (AMD EPYC)."]}}